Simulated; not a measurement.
{"formula": "FeBrCl2", "space_group": "Imma", "property": "magnetocrystalline anisotropy and orbital moments", "method": {"name": "r²SCAN with spin–orbit coupling, in the projected form, by second variation", "program": "dft", "known_error": "On insulators with first-row d³ or high-spin d⁵ ions in our tests, it missed the measured anisotropy by up to 0.35 meV per magnetic atom. On eight of those in the DFT code, second variation missed by up to 0.13 meV, which was half of that crystal's measured value, and gave the wrong sign for one with a tiny anisotropy. r²SCAN has no unique form for spins that can tilt. On 60 random magnets with small cells, in the DFT code but with older PAW data and coarser k-meshes, the spin–orbit part in its multicollinear form, which we trust less, differed from the projected form's by a median of 21%, and had the other sign for 6. In the projected form, second variation came within 10% of self-consistent runs for 56 of the 58 of those that had both."}, "notes": ["These values belong to the calculated collinear order, which may well not be the real one, and another order would have others.", "In the calculated order, spins are opposed in half of the Fe–Fe pairs at 3.54 Å. The real crystal's pattern can be another.", "The anisotropy is for 0 K, and includes the dipolar energy. We haven't tested the orbital moments against measurements.", "The remaining notes are on the crystal's structure and ground state.", "In our tests on five chlorides and bromides, the gap in r²SCAN with a U was up to 1.5 eV too narrow.", "r²SCAN+U+rVV10 can choose the wrong magnetic order, or give one to a crystal that really has none."], "caution": "The crystal's structure or ground state is in some doubt; see the notes after the results.", "structure": {"cell": {"a": 6.686, "b": 10.129, "c": 6.138}, "sites": [["Fe", "4e", 0, 0.25, 0.1548], ["Br", "4e", 0, 0.25, 0.7804], ["Cl", "8g", 0.25, 0.0935, 0.25]], "relaxed_in": "r²SCAN+U+rVV10 (U = 2.5 eV on Fe)", "starting_structure": "a calculated one from the Alexandria database"}, "values": {"anisotropy_constant_MJ_per_m3": 0.32, "anisotropy_energy_meV_per_magnetic_atom": 0.21, "easy_axis": "b", "hard_axis": "[−0.03 0 1]", "direction_is_clear_of_the_known_error": false, "orbital_moments_μB": {"spins along b": {"Fe": 0.072, "Br": 0.026, "Cl": 0.004}, "spins along [1 0 0.03]": {"Fe": 0.059, "Br": 0.025, "Cl": 0.004}}}, "ground_state": {"method": "r²SCAN+U+rVV10", "program": "dft", "energy_above_hull_meV_per_atom": 67, "magnetic_order": "antiferromagnetic"}, "notes_on_the_results": {"notes": ["Spin–orbit coupling is added to the collinear state by second variation. In r²SCAN the spin moments within atomic spheres are Fe ±3.82; Br ±0.23; Cl ±0.20 and 0.00 μB. This calculation leaves out the U, so its moments and gap differ from the ground state's. Without spin–orbit coupling, and on a rough k-mesh, the gap is about 0.9 eV.", "The easiest direction comes out as b. Spins along [1 0 0.03] cost 0.207 meV per magnetic atom more, and along [−0.03 0 1], the hardest, 3.025. The barrier between the first two is K = 0.32 MJ/m³. In our tests on insulators semilocal functionals have missed by as much as this K, so which direction is easiest is in some doubt. The order has less symmetry than the crystal, and this is for the domain whose spins are reversed by the shortest step along [1 −1 −1] and kept by that along [1 −1 1].", "In meV per magnetic atom, the energy along [1 0 0.03] less that along b is made of +0.190 from spin–orbit coupling in second variation and +0.017 from the dipolar fields between the atoms (without a sample's shape). Half the change in each element's spin–orbit energy is Fe +0.264, Br −0.069, Cl +0.003. That splits what two elements cause together equally between them, and would add up to the first part if second order were exact.", "Orbital moments are means over a site's atoms, projected on orthogonalised (Löwdin) atomic orbitals, in second variation, and positive where parallel to the atom's spin.", "The dipolar part is summed over the spin density of the run without spin–orbit coupling. It leaves out each atom's field on itself, taking an atom to be all the points that lie nearest to it. With touching spheres as the atoms, it would be +0.018 meV per magnetic atom, in place of +0.017.", "In its projected form, r²SCAN sees the spin density only along the direction that is being tested, so a tilt of the spins away from that direction has no exchange field.", "The finest k-mesh has 320 points, with a smearing of 0.05 eV. The directions are compared by their free energies at that smearing. The PAW data and the cutoff, of 561 eV, are the defaults of the DFT code.", "The remaining notes are on the crystal's structure and ground state.", "The crystal's relaxation moved far from the starting structure.", "The crystal's relaxation began in space group C2/c with 8 atoms in the primitive cell, and ended within 0.03 Å of the higher symmetry of space group Imma.", "In its magnetic order, a distortion strains the crystal by up to 0.3%, which is averaged out in the structure that is given."]}, "run_times": {"this_property": ["r²SCAN single point, 2 runs (16 atoms, spin-polarised): 12 s (24 k-points) and 14 s (40 k-points) on 4 vCPUs (Intel Xeon).", "NumPy and SciPy, dipolar sum over the spin density: 8 s on 4 vCPUs (Intel Xeon).", "r²SCAN single point with force-theorem magnetic anisotropy, continued from the converged state, 2 runs (16 atoms, 40 k-points, spin-polarised): 69 s and 3.8 min (320-point k-mesh for the non-self-consistent bands) on 4 vCPUs (Intel Xeon).", "Together these used 22 vCPU-minutes."]}}